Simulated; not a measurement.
{"formula": "BaWO4", "space_group": "I4_1/a", "property": "the electronic and static permittivities, Born charges and optical vibrations at Γ", "method": {"name": "the dielectric response, starting from the crystal as relaxed in HSEsol", "program": "our DFT code", "run_in": "HSEsol", "as_run": ["Our DFT code calculated the response to a field and the vibrations at Γ by perturbation theory in HSEsol, for the relaxed crystal. The force constants come from a coarser k-mesh than usual, and are corrected by the change that r²SCAN shows between the two."], "by_quantity": ["birefringence: HSEsol, of the electrons alone, at long wavelengths; in size", "refractive index: HSEsol, of the electrons alone, at long wavelengths"], "in_general": "Perturbation theory gives the electronic permittivity and, except in most magnets, the Born charges. Where it can't take the ground state's functional, another stands in. Harmonic vibrations give the ions' part. Against measurements, r²SCAN's electronic permittivity was typically 5% off (HSE06's 2%), at worst 31% high or 66% low, and the top frequency 3%. Across 120 crystals, r²SCAN's static permittivity was typically 4% off below 20, and 21% above. Our DFT code gives the electrons' response and force constants. A repeat uses VASP. Our own scripts take slopes where runs give only forces or Berry phases, impose symmetry and sum rules, find the modes, and apply Gonze and Lee's formulas."}, "notes": ["Our DFT code calculated the response to a field and the vibrations at Γ by perturbation theory in HSEsol, for the relaxed crystal. The force constants come from a coarser k-mesh than usual, and are corrected by the change that r²SCAN shows between the two."], "structure": {"origin_choice": 2, "cell": {"a": 5.598, "c": 12.492}, "sites": [["Ba", "4a", 0, 0.25, 0.125], ["W", "4b", 0, 0.25, 0.625], ["O", "16f", 0.1275, 0.0207, 0.7041]], "relaxed_in": "HSEsol", "starting_structure": "a calculated one from the Materials Project"}, "values": {"electronic_permittivity": 3.23, "static_permittivity": 8.7, "refractive_index": 1.797, "birefringence": 0.0, "lowest_optical_vibration_at_Γ_in_cm⁻¹": 61, "highest_vibration_at_Γ_without_the_longitudinal_shift_in_cm⁻¹": 969, "highest_vibration_at_Γ_with_the_longitudinal_shift_in_cm⁻¹": 969}, "notes_on_the_results": {"notes": ["Electronic permittivity ε∞, with the ions held: 3.23 in the plane of a and b and 3.23 along c, with a mean of 3.23. Well below the gap and above the vibrations, the mean gives a refractive index of 1.797, and the birefringence is 0.000.", "Born charges in e, as means over directions: Ba +2.99, W +4.25, O −1.81 (principal values −3.32, −1.18 and −0.93).", "Static permittivity, with the ions free and the cell held: 9.20 in the plane of a and b and 7.66 along c, with a mean of 8.69. Of the 5.46 that the ions add to the mean, 2.64 comes from the vibration at 108 cm⁻¹ (kinetic energy 46% O, 42% Ba and 12% W), 0.86 from that at 118 cm⁻¹ (63% Ba and 31% W) and 0.51 from that at 831 cm⁻¹ (87% O and 13% W). The polar vibrations' mean frequency, weighted by what each adds and taken over inverse squares, is 130 cm⁻¹.", "Optical vibrations at Γ, without the longitudinal shift, run from 61 to 969 cm⁻¹, and number 33. The lowest one's kinetic energy is 74% W, 15% O and 11% Ba, and the highest one's 100% O. With the field that a long polar wave brings, the polar vibrations reach 928 cm⁻¹ at most, so the highest frequency is still the 969 of one that isn't polar."]}, "run_times": {"this_calculation": ["Our DFT code, HSEsol DFPT Γ-point phonons with their ground state (12 atoms, 3×3×3 k-mesh): 4.0 min on 16 vCPUs (Intel Xeon).", "Our DFT code, r²SCAN DFPT Γ-point phonons with their ground state, 2 runs (12 atoms): 40 s (3×3×3 k-mesh) and 2.3 min (4×4×4 k-mesh) on 16 vCPUs.", "Our DFT code, HSEsol single point (12 atoms, 16 k-points): 26 s on 16 vCPUs (Intel Xeon).", "Our DFT code, HSEsol DFPT permittivity and Born charges with their ground state (12 atoms, 16 k-points): 10 min on 16 vCPUs (Intel Xeon).", "Together these used 4.7 vCPU-hours."]}}